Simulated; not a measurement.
{"formula": "NaAgCoBr4", "space_group": "I-4", "property": "orbital make-up of the electronic states", "method": {"name": "r²SCAN+U+rVV10 (U = 2.3 eV on Co), with Löwdin's projections of the states", "program": "our DFT code", "known_error": "In our tests on eleven compounds of Cr to Ni, VASP's U, which acts on other orbitals than our DFT code's, gave the d states 1 to 9 points more of the valence edge, in one made the lowest empty state another band's, and moved the d states' centre up by up to 0.4 eV and the anion's p down by up to 0.6 in the five where those were compared, while another choice of orbitals often changes a share by 10 to 60% of itself."}, "notes": ["Our DFT code projects the states on free atoms' orbitals, made orthogonal by Löwdin's method, and our own script averages over energy, so counts and shares are approximate.", "A shell's centre is the mean energy of the middle 80% of its filled states, over all its element's atoms, and its marks are the means around their 10% and 90% points. Its count includes its share of the bonds, so a formally empty shell has one too.", "Energies are from the valence-band top, and states are counted down to −12 eV, or −17 for Br 4p. A shell may have gaps between its marks, so its centre is a mean and needn't be a level. Weight in a distant band can pull a mark far out, and the centre too.", "The U lowers the filled states of the shell that it acts on and raises the empty ones, so these figures depend on its size.", "The shares of the highest filled and the lowest empty state are means over any states that are degenerate with them. Those within 0.3 eV can differ, since a flatter band nearby can outweigh that state.", "The rest of the states lies in shells that aren't named, such as most elements' outer s, or in no orbital, as between the atoms. Most metals' empty p shells aren't projected on, so their neighbours' counts and shares take in part of that weight.", "These states are calculated without spin–orbit coupling, which would split Br 4p.", "The remaining notes are on the crystal's structure and ground state.", "In our tests on five chlorides and bromides, the gap in r²SCAN with a U was up to 1.5 eV too narrow.", "r²SCAN+U+rVV10 can choose the wrong magnetic order, or give one to a crystal that really has none."], "caution": "The crystal's structure or ground state is in some doubt; see the notes after the results.", "values": {"filled_shells": {"Ag 4d": {"electrons_per_atom": 9.9, "centre_eV": -1.93, "lower_mark_eV": -3.3, "upper_mark_eV": -0.5}, "Co 3d": {"electrons_per_atom": 7.3, "centre_eV": -3.81, "lower_mark_eV": -5.3, "upper_mark_eV": -1.5}, "Br 4p": {"electrons_per_atom": 5.6, "centre_eV": -2.22, "lower_mark_eV": -3.9, "upper_mark_eV": -0.7}}, "shares_within_0.3_eV_of_the_valence_band_top_percent": {"Br 4p": 58, "Ag 4d": 38, "Co 3d": 3, "the rest": 2}, "shares_within_0.3_eV_of_the_conduction_band_bottom_percent": {"Co 3d": 88, "Br 4p": 8, "the rest": 4}, "shares_of_the_highest_filled_state_percent": {"Br 4p": 57, "Ag 4d": 40, "Co 3d": 1, "the rest": 2}, "shares_of_the_lowest_empty_state_percent": {"Co 3d": 90, "Br 4p": 6, "the rest": 4}, "other_spins_edge_below_the_valence_band_top_eV": 0.06, "other_spins_edge_above_the_conduction_band_bottom_eV": 0.64, "top_and_bottom_have_opposite_spins": false}, "structure": {"cell": {"a": 6.915, "c": 8.651}, "sites": [["Na", "2a", 0, 0, 0], ["Ag", "2b", 0, 0, 0.5], ["Co", "2c", 0, 0.5, 0.25], ["Br", "8g", 0.2233, 0.2604, 0.3538]], "relaxed_in": "r²SCAN+U+rVV10 (U = 2.3 eV on Co)", "starting_structure": "a calculated one from the Alexandria database"}, "ground_state": {"method": "r²SCAN+U+rVV10", "program": "our DFT code", "energy_above_hull_meV_per_atom": 81, "magnetic_order": "ferromagnetic", "kind_of_order_is_decided_in_this_method": false}, "notes_on_the_results": {"notes": ["The remaining notes are on the crystal's structure and ground state.", "The crystal's relaxation moved far from the starting structure.", "The magnetic order is undecided, since the lowest states are too close to rank with confidence.", "The gap depends on the order: in r²SCAN+U+rVV10 and on the same k-points, another state, with opposed spins and no net moment, has a gap that is 0.06 eV wider.", "The electrons with a U may settle in several states, and this is the lowest that a search found in this cell."]}, "run_times": {"this_property": ["Our DFT code, r²SCAN+U+rVV10 single point with density of states (7 atoms, 5×5×5 k-mesh, 12×12×12 k-mesh for the density of states, spin-polarised): 66 s on 16 vCPUs (Intel Xeon)."]}}